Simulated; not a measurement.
{"formula": "Ba2TlIn", "space_group": "Amm2", "property": "Bader charges", "method": {"name": "r²SCAN, with Bader's analysis of the density", "program": "our DFT code", "known_error": "In our tests on over 100 crystals, our DFT code's and VASP's mean charges of an element differed by 0.01 e in the median, and by about 0.3 e at most, in perchlorates, where our DFT code's match a calculation with all the electrons."}, "notes": ["A Bader charge is not an oxidation state: in a salt it's usually smaller, and in an alloy it also counts how the atoms share the space.", "Our own script averages the atoms' charges, and gives any maximum of the density on a bond between two like atoms of a non-metal or metalloid to those atoms.", "Electrons between the atoms, as in an electride, count as an atom's unless the density has a maximum there.", "The values leave out spin–orbit coupling."], "structure": {"cell": {"a": 5.677, "b": 8.288, "c": 12.569}, "sites": [["Ba", "2a", 0, 0, 0], ["Ba", "2a", 0, 0, 0.4564], ["Ba", "2b", 0.5, 0, 0.2036], ["Ba", "2b", 0.5, 0, 0.6578], ["Tl", "4d", 0, 0.2082, 0.7465], ["In", "4e", 0.5, 0.2012, 0.9114]], "relaxed_in": "r²SCAN", "starting_structure": "a calculated one from the Open Quantum Materials Database"}, "values": {"mean_charges_e": {"Ba": 1.09, "Tl": -1.1, "In": -1.07}, "mean_basin_volumes_Å3": {"Ba": 31.3, "Tl": 42.8, "In": 42.6}}, "ground_state": {"method": "r²SCAN", "program": "our DFT code", "energy_above_hull_meV_per_atom": 3, "magnetic_order": "none"}, "run_times": {"this_property": ["Our DFT code, r²SCAN single point with Bader charges (8 atoms, 288 k-points): 45 s on 4 vCPUs (Intel Xeon)."]}}